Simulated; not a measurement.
{"formula": "Ru2AuGa3", "space_group": "P4/mmm", "property": "Bader charges", "method": {"name": "r²SCAN, with Bader's analysis of the density", "program": "our DFT code", "known_error": "In our tests on over 100 crystals, our DFT code's and VASP's mean charges of an element differed by 0.01 e in the median, and by about 0.3 e at most, in perchlorates, where our DFT code's match a calculation with all the electrons."}, "notes": ["Sites are numbered by element in the order of the structure's list, and are given only where an element's atoms differ by 0.05 e or more.", "A Bader charge is not an oxidation state: in a salt it's usually smaller, and in an alloy it also counts how the atoms share the space.", "Our own script averages the atoms' charges, and gives any maximum of the density on a bond between two like atoms of a non-metal or metalloid to those atoms.", "Electrons between the atoms, as in an electride, count as an atom's unless the density has a maximum there.", "The values leave out spin–orbit coupling."], "values": {"mean_charges_e": {"Ru": -0.59, "Au": -0.65, "Ga": 0.61}, "charges_of_unlike_sites_e": {"Ga1": 0.55, "Ga2": 0.63}, "mean_basin_volumes_Å3": {"Ru": 16.5, "Au": 19.6, "Ga": 11.3}}, "structure": {"cell": {"a": 3.111, "c": 8.934}, "sites": [["Ru", "2g", 0, 0, 0.3322], ["Au", "1a", 0, 0, 0], ["Ga", "1d", 0.5, 0.5, 0.5], ["Ga", "2h", 0.5, 0.5, 0.1906]], "relaxed_in": "r²SCAN", "starting_structure": "a calculated one from the Alexandria database"}, "ground_state": {"method": "r²SCAN", "program": "our DFT code", "energy_above_hull_meV_per_atom": 58, "magnetic_order": "none"}, "run_times": {"this_property": ["Our DFT code, r²SCAN single point with Bader charges (6 atoms, 968 k-points): 16 s on 4 vCPUs (AMD EPYC)."]}}